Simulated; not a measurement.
{"formula": "Y6Rh2Sn", "space_group": "Immm", "property": "Bader charges", "method": {"name": "r²SCAN, with Bader's analysis of the density", "program": "our DFT code", "known_error": "In our tests on over 100 crystals, our DFT code's and VASP's mean charges of an element differed by 0.01 e in the median, and by about 0.3 e at most, in perchlorates, where our DFT code's match a calculation with all the electrons."}, "notes": ["Sites are numbered by element in the order of the structure's list, and are given only where an element's atoms differ by 0.05 e or more.", "A Bader charge is not an oxidation state: in a salt it's usually smaller, and in an alloy it also counts how the atoms share the space.", "Our own script averages the atoms' charges, and gives any maximum of the density on a bond between two like atoms of a non-metal or metalloid to those atoms.", "Electrons between the atoms, as in an electride, count as an atom's unless the density has a maximum there.", "The values leave out spin–orbit coupling."], "values": {"mean_charges_e": {"Y": 1.19, "Rh": -2.42, "Sn": -2.28}, "charges_of_unlike_sites_e": {"Y1": 0.9, "Y2": 1.32, "Y3": 1.35, "Rh1": -2.38, "Rh2": -2.46, "Sn1": -2.45, "Sn2": -2.11}, "mean_basin_volumes_Å3": {"Y": 21.3, "Rh": 32.2, "Sn": 45.3}}, "structure": {"cell": {"a": 9.493, "b": 9.741, "c": 10.262}, "sites": [["Y", "8l", 0, 0.296, 0.2357], ["Y", "8m", 0.1898, 0, 0.1711], ["Y", "8n", 0.2862, 0.3194, 0], ["Rh", "4g", 0, 0.1643, 0], ["Rh", "4i", 0, 0, 0.3705], ["Sn", "2b", 0, 0.5, 0.5], ["Sn", "2d", 0.5, 0, 0.5]], "relaxed_in": "r²SCAN", "starting_structure": "a calculated one from the Alexandria database"}, "ground_state": {"method": "r²SCAN", "program": "our DFT code", "energy_above_hull_meV_per_atom": 31, "magnetic_order": "none"}, "run_times": {"this_property": ["Our DFT code, r²SCAN single point with Bader charges (18 atoms, 192 k-points): 22 s on 16 vCPUs (AMD EPYC)."]}}